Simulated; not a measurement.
{"material": "amorphous In₆₈Zn₃₂ oxide", "nominal_atomic_percent": {"In": 29.06, "O": 57.26, "Zn": 13.68}, "how_its_cells_were_made": "The learned potential PET-MAD-S 1.6 cooled 6 melts of about 102 atoms (starting temperature 3100 to 3400 K) at 69 to 210 K/ps, with its pressure corrected to DFT's, to 45% of their starting temperature, and then to 300 K in a few ps. VASP, in r²SCAN+rVV10 without spin, then relaxed each glass's atoms and volume at 0 K. Springs kept the hot anions from pairing. So fast a quench leaves more disorder than a real glass has, and the composition may really crystallise or unmix.", "cell": "Number 6 of 6. One cell's values scatter about the glass's.", "atoms_in_the_cell": {"In": 30, "O": 59, "Zn": 14}, "structure": {"method": "A learned potential's quench, last relaxed in r²SCAN+rVV10 by our DFT code.", "cubic_cell_side_angstrom": 10.948, "positions_angstrom": {"In": [[10.06, 3.06, 9.91], [5.37, 2.37, 4.56], [0.29, 9.67, 4.81], [2.53, 8.21, 2.71], [2.41, 2.63, 5.7], [2.23, 4.59, 3.39], [4.06, 2.39, 8.9], [7.11, 2.52, 7.72], [7.9, 4.35, 4.44], [10.23, 6.26, 1.32], [2.44, 2.61, 0.78], [5.25, 8.29, 0.67], [6.17, 10.13, 5.06], [1.79, 4.92, 8.29], [0.85, 8.24, 8.06], [3.9, 5.4, 10.94], [4.07, 7.82, 8.58], [6.3, 10.32, 9.02], [8.63, 8.25, 10.11], [6.39, 7.19, 6.56], [7.82, 7.85, 3.6], [3.86, 10.57, 6.98], [10.28, 2.93, 5.95], [8.29, 0.47, 0.36], [5.55, 2.7, 1.39], [9.6, 5.6, 7.93], [10.2, 3.43, 2.25], [6.85, 5.27, 9.51], [5.14, 5.59, 3.41], [0.09, 6.24, 4.99]], "O": [[1.49, 7.92, 4.65], [6.92, 1.04, 4.94], [9.4, 4.95, 5.84], [5.95, 4.48, 0.37], [10.67, 1.11, 9.12], [1.26, 2.64, 2.57], [1.77, 10.25, 3.39], [0.68, 6.36, 7.04], [4.44, 6.48, 6.77], [6.79, 6.23, 4.66], [4.21, 9.54, 2.06], [5.5, 9.07, 7.48], [0.38, 5.49, 3.01], [4.23, 9.45, 5.02], [9.69, 9.9, 0.16], [1.06, 4.13, 5.2], [8.72, 4.99, 2.52], [4.26, 1.72, 10.9], [6.14, 6.98, 2.14], [6.46, 3.64, 5.96], [10.84, 4.46, 0.41], [9.25, 2.65, 4.01], [8.41, 3.95, 8.91], [2.44, 6.62, 9.33], [9.76, 7.98, 4.95], [7.06, 1.23, 1.79], [3.34, 7.2, 0.94], [3.37, 6.5, 3.78], [8.34, 9.52, 8.35], [0.78, 1.36, 5.91], [4.56, 1.38, 2.83], [5.42, 0.99, 7.84], [7.68, 6.55, 7.98], [1.47, 9.38, 9.75], [1.69, 0.65, 0.62], [3.78, 1.11, 5.44], [5.58, 3.86, 8.5], [9.73, 1.96, 0.75], [10.25, 7.29, 9.15], [2.72, 8.76, 7.21], [10.09, 10.77, 3.24], [4.42, 9.49, 9.94], [10.86, 9.81, 6.9], [6.23, 3.8, 3.13], [7.12, 9.81, 3.19], [7.45, 8.68, 5.62], [3.88, 3.94, 4.7], [6.97, 9.44, 10.89], [3.57, 4.2, 1.77], [5.29, 6.73, 9.93], [9.01, 7.81, 1.95], [0.73, 7.99, 1.49], [8.86, 1.75, 6.91], [0.01, 3.88, 8.15], [8.29, 6.28, 10.79], [3.14, 3.61, 7.37], [7.59, 1.07, 9.44], [2.72, 3.87, 10.03], [2.72, 0.71, 8.44]], "Zn": [[3.24, 7.68, 5.55], [10.22, 9.28, 1.95], [0.91, 0.61, 7.67], [9.12, 0.35, 8.19], [3.52, 10.9, 3.72], [3.02, 10.73, 10.34], [4.8, 4.54, 6.68], [0.31, 10.79, 10.45], [7.3, 5.6, 1.38], [9.06, 8.81, 6.68], [5.73, 10.75, 2.18], [0.8, 0.72, 2.45], [1.78, 7.81, 10.82], [8.35, 0.85, 3.58]]}}, "density": {"method": "The volume that VASP's r²SCAN+rVV10 gave after the learned potential's quench.", "known_error": "It was 4% from the measured density (root mean square) in 45 oxide glasses and dense films.", "g_per_cm3": 6.71}, "thermal_conductivity": {"method": "Calculated by the harmonic theory of Allen and Feldman, in r²SCAN+rVV10 without spin, by our plane-wave PAW DFT code. That relaxed the cell's atoms again at its volume, to 0.003 eV/Å, and found its force constants by perturbation theory, at 500 eV and Γ. They were interpolated to 4×4×4 wavevectors, with the long-ranged forces of the Born charges. A mode's diffusivity sums its couplings to the others by the heat flux, and we gave that sum's delta function a Gaussian's standard deviation of 0.95 meV, which is four spacings of the lower half of the modes. The modes have Bose–Einstein statistics, and the structure is frozen at every temperature. Anharmonicity, the long free paths of sound waves, any electrons' heat and a film's interfaces are left out.", "known_error": "It usually reads low, and it failed its check on films. For about 55 bulk oxide glasses at room temperature, it gave a median 0.8 of the measured value, and 0.65 to 1.1 for eight in ten. About a quarter of those were measured as diffusivities, which we multiplied by our own heat capacities. For 19 oxide and nitride films the median was 0.8 too, but that range was 0.5 to 1.6, and it predicted the changes between one laboratory's films no better than assuming none. In–Zn and In–Ga–Zn oxides read 0.45 to 0.75, and no oxide of Hf or Zr could be checked. Other temperatures are nearly unchecked, and the cold values can be much lower still, as Si₃N₄'s was at 100 K.", "at_300_k_w_per_m_k": 0.87, "along_x_y_and_z_at_300_k_w_per_m_k": [0.884, 0.877, 0.848], "by_temperature_w_per_m_k": {"100 K": 0.483, "150 K": 0.639, "200 K": 0.747, "250 K": 0.82, "300 K": 0.87, "400 K": 0.928, "500 K": 0.959, "600 K": 0.977}}, "dielectric_response": {"method": "Perturbation theory in r²SCAN+rVV10 by our DFT code, on a shifted 2×2×2 mesh, with the ions' part from the harmonic modes at Γ. One soft mode can dominate that part in a cell.", "known_error": "These weren't themselves checked against measurements. In 356 oxide cells both constants were a median 2% above those of a method in VASP, whose static constant erred by about 25% against measured oxides. That one was 1.6 to 1.8 times too high for five of nine films with much La or Zr, and only 0.4 to 0.6 of the four highest measured constants, those of Nb₂O₅, SrTa₂O₆, LaLuO₃ and a bismuth borate.", "electronic_dielectric_constant": 4.61, "static_dielectric_constant": 15.2, "mean_born_charges_e": {"In": 3.25, "O": -2.16, "Zn": 2.15}}, "notes_on_the_results": {"remarks": ["1 of the 6 melts showed Bragg peaks at first, and ended amorphous only when cooled again, faster."]}, "run_times": ["r²SCAN+rVV10 relaxation, perturbation theory with a field and Allen–Feldman sums in our DFT code (103 atoms): 755 s on 16 vCPUs (AMD EPYC)."]}